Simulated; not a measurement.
{"formula": "Ag4Zn5Ga", "space_group": "P4/mmm", "property": "optical response and colour of a metal", "method": {"name": "r²SCAN", "program": "dft", "known_error": "In our tests on 21 metals, its reflectance near 633 nm missed the measured one by 4 percentage points in the median, but by 19 to 28 in copper, TiN and AuAl₂, and in an earlier test by 38 in VN."}, "notes": ["The spectrum is that of independent particles, without local fields or spin–orbit coupling. The free electrons' damping isn't calculated, but taken as 0.1 eV. The transitions between bands are smeared by 0.1 eV, and their lifetimes, which would smooth peaks and dips, are left out.", "A reflectance is a flat surface's at normal incidence, and the colour is that of its mirror reflection in daylight. They and ε are means over polarisations. The film is free-standing and has that mean ε, and the sunlight is AM1.5G. The sphere is far smaller than the wavelength, and a value for a range is a mean over photon energy.", "r²SCAN puts the filled d bands of Ag too high, so any transitions from them begin too low, in a true metal by some tenths of an eV.", "The lowest plasmon is taken as the first energy at which ε₁ rises through zero with an ε₂ under 2, or under 5 if that zero is sharp. The strongest peak of energy loss can lie far higher. Over 8 eV ε₁ often grazes zero, so the plasmon can be many eV wide, and another zero could have counted. Its energy hasn't been tested against measurement."], "values": {"unscreened_plasma_energy_of_free_electrons_eV": 8.42, "least_unscreened_plasma_energy_over_polarisations_eV": 8.05, "polarisation_of_plasmon_and_onset": "none, as they are those of the mean ε", "lowest_plasmon_eV": 10.45, "interband_onset_eV": null, "reflectance_percent": {"450 nm": 80, "550 nm": 84, "633 nm": 85, "650 nm": 85}, "permittivity_at_633_nm": {"ε1": -29, "ε2": 15}, "interband_ε2": {"0.5 eV": 58, "0.75 eV": 37, "1 eV": 46, "1.25 eV": 39, "1.5 eV": 26, "2 eV": 14, "3 eV": 6.4, "5 eV": 2.8}, "plasmonic_quality_−ε1/ε2_at_633_nm": 1.9, "colour_CIELAB": {"L*": 93, "a*": 0, "b*": 2, "C*": 2}, "sunlight_absorbed_by_an_opaque_piece_percent": 15, "daylight_through_a_10_nm_film_percent": 20, "width_of_hyperbolic_range_eV": 0.0, "absorption_of_a_small_sphere_in_water_um2_per_um3": {"400 to 700 nm": 8.4, "700 to 1350 nm": 1.5}, "mean_interband_ε2_from_800_to_2500_nm": 40}, "structure": {"cell": {"a": 2.872, "c": 19.001}, "sites": [["Ag", "2g", 0, 0, 0.0983], ["Ag", "2g", 0, 0, 0.2965], ["Zn", "1c", 0.5, 0.5, 0], ["Zn", "2h", 0.5, 0.5, 0.1969], ["Zn", "2h", 0.5, 0.5, 0.3984], ["Ga", "1b", 0, 0, 0.5]], "relaxed_in": "r²SCAN", "starting_structure": "a calculated one from the Alexandria database"}, "ground_state": {"method": "r²SCAN", "program": "dft", "energy_above_hull_meV_per_atom": 57, "magnetic_order": "none"}, "notes_on_the_results": {"notes": ["The free electrons' plasma energy is 8.42 eV (8.6 across c and 8.0 along c). With the transitions between bands, the lowest plasmon lies at 10.45 eV, where the mean ε₁ rises through zero and ε₂, with the free electrons' part, is 1.4.", "Up to 8 eV, the mean ε₂ of the transitions between bands has a local peak of 3.1 at 5.4 eV. It is already over 1 at 0.3 eV, the lowest energy that is looked at, so no onset is given. A clear window, in which it stays under 1 just above the plasmon, is looked for only where the plasmon lies under 5 eV.", "The absorption of a small sphere of it in water has no strong, clear peak between 0.5 and 5 eV, but rises to 181 μm² per μm³ by 5 eV. The sphere's plasmon needs ε₁ near −3.5 and a small ε₂."]}, "run_times": {"this_property": ["r²SCAN single point with independent-particle optics (10 atoms, 484 k-points, 242-point k-mesh for the optics, 125 bands, k·p interpolation between the k-points): 91 s on 4 vCPUs (AMD EPYC)."]}}